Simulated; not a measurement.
{"formula": "GaSn4Sb5", "space_group": "R3m", "property": "spin–orbit splittings at the band edges", "method": {"name": "r²SCAN with spin–orbit coupling", "program": "dft", "known_error": "In our tests on 11 semiconductors with no atom heavier than tellurium, r²SCAN's split-off energies were typically 5% under the measured ones (in Carrier and Wei, arXiv:cond-mat/0403409), while its gaps are usually too narrow, and its spin splittings have had only one test against measurement (Sakano et al., arXiv:1205.3005)."}, "notes": ["The bands, and so the gap, were made self-consistent with spin–orbit coupling, with no atom moved.", "Coordinates of k are in the reciprocal axes of the conventional cell.", "The remaining notes are on the crystal's structure and ground state.", "With spin–orbit coupling a gap in r²SCAN+rVV10 is usually too narrow, so it needn't be nearer the real one than the gap without."], "caution": "Some of these results are doubtful; see the notes after them.", "values": {"r²SCAN_gap_without_the_coupling_eV": 0.25, "r²SCAN_gap_with_the_coupling_eV": 0.12, "valence_top_at": "near k = (0.04, 0.04, 0)", "conduction_bottom_at": "zone-boundary point k = (0, 0.5, 1)", "valence_spin_splitting_meV": 62, "conduction_spin_splitting_meV": 0, "conduction_spin_splitting_coefficient_α_eV_Å": 0.17}, "structure": {"cell": {"a": 4.349, "c": 68.776}, "sites": [["Ga", "3a", 0, 0, 0], ["Sn", "3a", 0, 0, 0.1952], ["Sn", "3a", 0, 0, 0.3871], ["Sn", "3a", 0, 0, 0.608], ["Sn", "3a", 0, 0, 0.8004], ["Sb", "3a", 0, 0, 0.1543], ["Sb", "3a", 0, 0, 0.3461], ["Sb", "3a", 0, 0, 0.5477], ["Sb", "3a", 0, 0, 0.7397], ["Sb", "3a", 0, 0, 0.962]], "relaxed_in": "r²SCAN+rVV10", "starting_structure": "a calculated one from the Alexandria database"}, "ground_state": {"method": "r²SCAN+rVV10", "program": "dft", "energy_above_hull_meV_per_atom": 125, "magnetic_order": "none"}, "notes_on_the_results": {"notes": ["In so narrow a gap the coupling may have inverted the bands, which this calculation doesn't check.", "r²SCAN's gap with the coupling, 0.12 eV, is well under HSE06's with spin–orbit coupling, 0.33, which can make the spin splittings many times too large.", "Without the coupling, neither edge is a threefold level that lies clear of the other bands, so no split-off energy is given.", "Spins at the valence edge: the band's two branches lie 62 meV apart. The edge lies 0.105 Å⁻¹ from Γ, where time reversal makes them meet, and 64 meV higher than the band there. That is more than the splitting, so the edge has been moved by something else, and no linear coefficient describes it.", "Spins at the conduction edge: the band's two branches lie within 1 meV of each other. Near the zone-boundary point k = (0, 0.5, 1) they part by 2αk, with a linear coefficient α of 0.17 eV Å roughly along [1 2 0], 0.14 along [1 0 0], and next to nothing at right angles to both. The spins mix Rashba's pattern with Dresselhaus's. Their component along any one axis makes up at most 59% of their squared length, with each direction of k weighted by its splitting squared. The points that are equivalent to it, or nearly, have other axes, and over them all the share is 39%. Rashba's pattern makes up 33% of the spins' squared length, with the same weights.", "The remaining notes are on the crystal's structure and ground state.", "In r²SCAN+rVV10, a gap as narrow as this crystal's is often half the real one, or less."]}, "run_times": {"this_property": ["r²SCAN single point, 2 runs (10 atoms): 18 s (49 k-points) and 27 s (169 k-points) on 4 vCPUs (Intel Xeon).", "r²SCAN single point with band energies, 2 runs (10 atoms, 64 k-points): 14 s (bands at 54 k-points) and 18 s (bands at 60 k-points) on 16 vCPUs (Intel Xeon).", "r²SCAN+SOC single point with band energies (10 atoms, 49 k-points, with a search for the band edges over many further k-points): 42 s on 16 vCPUs (Intel Xeon).", "Together these used 23 vCPU-minutes."]}}